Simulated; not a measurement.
{"formula": "Ca2Hf7O16", "space_group": "R-3", "property": "vacancy", "of": {"defect": "Hf vacancy", "site": ["Hf", "18f", 0.0016, 0.3725, 0.8859], "charge": 0}, "method": {"name": "r²SCAN supercell, relaxed in a fixed cell", "program": "dft", "known_error": "In 25 pure metals the vacancy's energy was 0.3 eV from the measured one on average and up to 1.1 eV off, and five vacancies other than O's in compounds with a gap were 0.2 to 1.1 eV too low; no alloy or metallic compound was checked, and of magnetic compounds only two oxides, whose O vacancies were 0.3 and 0.9 eV too high."}, "notes": ["Those differ slightly, which adds to the error of any difference between the runs, and can by itself fail a check.", "It is in a supercell of 100 atoms that repeats every 11.4 Å.", "In the compound the chemical potential of Hf is at most its element's, and wherever it is lower, the vacancy costs less by as much.", "Only the neutral defect was calculated, though in a crystal with a gap a charged one may cost less.", "An element's sites are numbered in the order in which the structure lists them.", "The values leave out spin–orbit coupling.", "The remaining notes are on the crystal's structure and ground state.", "The gap in r²SCAN is typically 20 to 30% too narrow, by our tests."], "caution": "Some of these results are doubtful; see the notes after them.", "values": {"formation_energy_with_its_atom_put_in_its_element_eV": 14.65, "the_same_with_no_atom_moved_eV": 18.34, "element_as": "hcp Hf (space group P6_3/mmc)", "change_of_net_moment_muB": 2.0}, "structure": {"cell": {"a": 6.327, "c": 26.355}, "sites": [["Ca", "6c", 0, 0, 0.3333], ["Hf", "3a", 0, 0, 0], ["Hf", "18f", 0.0016, 0.3725, 0.8859], ["O", "6c", 0, 0, 0.238], ["O", "6c", 0, 0, 0.4263], ["O", "18f", 0.0076, 0.2882, 0.9596], ["O", "18f", 0.0135, 0.2876, 0.1361]], "relaxed_in": "r²SCAN", "starting_structure": "a calculated one from the Materials Project"}, "ground_state": {"method": "r²SCAN", "program": "dft", "energy_above_hull_meV_per_atom": 3, "magnetic_order": "none"}, "notes_on_the_results": {"notes": ["Of the sites that DFT relaxed, the cheapest is Hf2.", "Relaxing moves the nearest atoms: 7 O by between 0.86 Å inwards and 0.29 Å outwards. That counts only the distance from the site, and the whole move is up to 1.34 Å. The distances that shorten by 0.4 Å or more, to under 3.6 Å, are 1 O–O from 2.70 to 1.23 Å, 1 Ca–O from 4.40 to 3.48 Å, 1 Hf–O from 4.40 to 3.55 Å, 1 O–O from 3.65 to 2.68 Å, 2 O–O from 3.87 to 3.26 Å, 2 O–O from 4.27 to 3.53 Å and 1 more, which may include new bonds. One further O atom moves by 0.6 Å.", "The crystal's gap in r²SCAN is 4.91 eV, and the vacancy leaves 2.0 empty states in it, about 1.1 eV above the valence band.", "Many real oxides, nitrides and halides trap a hole on one or two anions beside a cation's vacancy, and a functional without exact exchange tends to spread it. So such a vacancy's empty levels may lie much deeper in the gap, and nothing here shows that it is a shallow acceptor.", "A learned potential (PET-OMat) gave DFT its first guess. It also pushed the atoms around this vacancy to look for other minima, and the lowest that it reached in that way led DFT to a higher form. Six further starting structures for DFT, on one of the sites, had a new bond or two between the vacancy's anions. Those gave no clearly lower form. Each guess in which two O had paired was also relaxed with spin on them from its first step. That gave the lowest form. Such a search can miss a still lower form. Also relaxed: Hf2 from a pushed guess, 0.32 eV higher (its largest move is O's 1.72 Å, its shortest new contact is O–O at 1.39 Å and its highest filled level lies about 0.7 eV above the valence band); Hf2 from a starting structure with bonded anions, 0.81 eV higher (its largest move is O's 1.63 Å and its shortest new contact is O–O at 1.49 Å); Hf2 from the undistorted crystal, 1.40 eV higher (its largest move is O's 1.38 Å and its shortest new contact is O–O at 1.48 Å); Hf2 from a starting structure with bonded anions, 1.56 eV higher; Hf2 from a starting structure with bonded anions, 2.21 eV higher; Hf2 from a starting structure with bonded anions, 2.25 eV higher; Hf2 from a starting structure with bonded anions, 2.53 eV higher. Part of that comparison is only on the relaxation's coarser k-points. A further site was relaxed only with that potential, which puts Hf1 higher, though it can misrank them."]}, "run_times": {"this_property": ["The learned potential PET-OMat, relaxations of a supercell with a vacancy (99 atoms, 2 defect positions): 75 s on 16 vCPUs (Intel Xeon).", "r²SCAN relaxation in a fixed cell, 13 runs (9 k-points): from 1.9 min (100 atoms, 7 steps) to 8.3 min (99 atoms, spin-polarised, 10 steps) on 16 vCPUs, summing to 66 min.", "r²SCAN single point, 22 runs (99 atoms): from 99 s to 7.4 min (both of those: 9 k-points, spin-polarised) on 16 vCPUs, summing to 57 min.", "r²SCAN single point, 3 runs: from 6 s (25 atoms, 36 k-points) to 8.9 min (99 atoms, 9 k-points, spin-polarised) on 4 vCPUs, summing to 9.4 min.", "r²SCAN single point, 2 runs (99 atoms, 9 k-points, spin-polarised): 8.6 to 16 min each on 16 vCPUs.", "Together these used 40 vCPU-hours.", "Its runs, timed or not, include those on the perfect crystal, but not any shared ones behind its element's energy."]}}